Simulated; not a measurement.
{"formula": "RbLiPb2Br6", "space_group": "R3", "property": "relaxed structure and formation energy", "method": {"name": "r²SCAN+rVV10", "program": "dft"}, "notes": ["A learned potential took the relaxation's first steps, and DFT finished it. No distortion of lower symmetry was looked for, except any that an order of spins or orbitals brings, so the crystal may be unstable against one.", "The values with spin–orbit coupling rest on a further run, with no atom moved. All the others leave it out. In our tests on four compounds of Pb, formation energies lay 0.12 eV per atom below measured enthalpies on average without the coupling, and 0.03 below with it.", "The hull is built from a list of measured and predicted phases of these elements, in the same method. Most of those were relaxed by a learned potential and then loosely by DFT, which in a few left the potential's cell as it was.", "Without spin–orbit coupling, which lowers free atoms of Tl, Pb, Bi and Po, the cohesive energy is too high.", "A label such as Pb1 counts that element's sites, in the structure's order.", "The formation energy is relative to bcc Rb, bcc Li, fcc Pb and solid Br₂.", "Our list of phases has no other structure of this formula, so none was compared.", "Without spin–orbit coupling, the gap in r²SCAN+rVV10 of a halide of Tl or Pb is typically about 10% too narrow.", "With spin–orbit coupling a gap in r²SCAN+rVV10 is usually too narrow, so it needn't be nearer the real one than the gap without."], "values": {"formation_energy_eV_per_atom": -1.328, "energy_above_hull_meV_per_atom": 78, "cohesive_energy_eV_per_atom": 3.08, "band_gap_eV": 3.13, "gap_is_direct": false, "least_direct_gap_eV": 3.24, "density_g_per_cm3": 4.76, "volume_Å3_per_atom": 34.39, "magnetic_order": "none", "formation_energy_with_spin_orbit_eV_per_atom": -1.271, "band_gap_with_spin_orbit_eV": 2.12, "least_direct_gap_with_spin_orbit_eV": 2.17, "dimensions_of_bonding": 3, "is_polar": true, "nearest_neighbours_Å": {"Li–Br": 2.8, "Pb–Br": 2.95, "Rb–Br": 3.27}, "neighbours": {"Rb": "6 Br (3 at 3.27 and 3 at 3.50 Å) [RbBr₆ octahedron, angles 78 to 109°]", "Li": "6 Br (3 at 2.80 and 3 at 2.84 Å) [LiBr₆ octahedron, angles 83 to 98°]", "Pb1": "6 Br (3 at 3.00 and 3 at 3.05 Å) [PbBr₆ octahedron, angles 75 to 101°]", "Pb2": "6 Br (3 at 2.95 and 3 at 3.07 Å) [PbBr₆ octahedron, angles 78 to 97°]", "Br1": "1 Li at 2.84 Å, 2 Pb at 3.00 and 3.07 Å and 1 Rb at 3.50 Å", "Br2": "1 Li at 2.80 Å, 2 Pb at 2.95 and 3.05 Å and 1 Rb at 3.27 Å"}, "shortest_distances_of_other_pairs_Å": {"Li–Pb": 3.96}, "lowest_mixture_of_other_formulas": [{"formula": "RbPb2Br5", "space_group": "I4/mcm", "share_of_atoms": 0.8, "formation_energy_eV_per_atom": -1.324, "structure_is_from": "the Materials Project"}, {"formula": "LiBr", "space_group": "Fm-3m", "share_of_atoms": 0.2, "formation_energy_eV_per_atom": -1.736, "structure_is_from": "the Materials Project"}], "energy_above_that_mixture_meV_per_atom": 78}, "structure": {"cell": {"a": 7.63, "c": 20.463}, "sites": [["Rb", "3a", 0, 0, 0], ["Li", "3a", 0, 0, 0.4757], ["Pb", "3a", 0, 0, 0.2822], ["Pb", "3a", 0, 0, 0.7984], ["Br", "9b", 0.0115, 0.3567, 0.2157], ["Br", "9b", 0.0279, 0.6118, 0.0548]], "relaxed_in": "r²SCAN+rVV10", "before_relaxation": {"source": "a calculated one from the Alexandria database", "space_group": "R3", "cell": {"a": 7.772, "c": 20.944}, "sites": [["Rb", "3a", 0, 0, 0], ["Li", "3a", 0, 0, 0.4692], ["Pb", "3a", 0, 0, 0.2815], ["Pb", "3a", 0, 0, 0.7968], ["Br", "9b", 0.0014, 0.3442, 0.2137], ["Br", "9b", 0.0306, 0.6126, 0.0552]]}}, "notes_on_the_results": {"notes": ["Through its 6 Br, Li shares a face with 1 Pb, edges with 3 Pb, and corners with 3 Pb. Through its 6 Br, Pb1 shares a face with 1 Li, and corners with 3 Li and 6 Pb (Pb–Br–Pb 124 to 148°). Through its 6 Br, Pb2 shares edges with 3 Li, and corners with 6 Pb (Pb–Br–Pb 124 to 148°). That count leaves out Rb.", "No moments survive from a start with parallel spins.", "The band gap is indirect, from Γ to a point near k = (0.23, −0.16, 0.52). At their nearest, the two edges' k-points lie 0.25 Å⁻¹ apart. The least direct gap lies at a point near k = (0, 0, 0.25). Here k is in the reciprocal axes of the conventional cell."], "on_the_method": {"known_error": "On compounds with a large volume per atom in our tests, it missed measured formation enthalpies by 0.06 eV per atom and volumes by 1.7% on average. Its competing phases and elements may have used any of our builds. Put on one zero, their energies agreed within 0.13 meV per atom in nine of ten, but about one magnetic run in fifty ended in another state."}}, "run_times": {"relaxation_and_ground_state": ["The learned potential PET-MAD, first guess at the structure, which DFT may not use (10 atoms): 7 s on 4 vCPUs (AMD EPYC).", "r²SCAN+rVV10 single point, 3 runs (10 atoms): from 9 s (25 k-points) to 19 s (5×5×5 k-mesh) on 4 vCPUs (Intel Xeon), summing to 45 s.", "r²SCAN+rVV10 relaxation (10 atoms, 3×3×3 k-mesh, 9 steps): 41 s on 4 vCPUs (Intel Xeon).", "r²SCAN+rVV10 single point with band energies (10 atoms, 3×3×3 k-mesh, bands at 51 k-points): 6 s on 16 vCPUs (Intel Xeon).", "r²SCAN+rVV10 single point with band energies, 3 runs (10 atoms, 3×3×3 k-mesh): from 7 s (bands at 4 k-points) to 24 s (bands at 30 k-points) on 4 vCPUs (Intel Xeon), summing to 53 s.", "r²SCAN+rVV10+SOC single point with band energies, 2 runs (10 atoms, 25 k-points): 5 s (bands at 12 k-points) and 13 s (with a search for the band edges over many further k-points) on 16 vCPUs.", "Together these used 16 vCPU-minutes."]}}